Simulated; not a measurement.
{"formula": "NaPbYCl6", "space_group": "P-31c", "property": "refractive index and optical absorption", "method": {"name": "r²SCAN+rVV10 by independent particles, moved to HSE06's gap, without excitons, local fields, phonons or spin–orbit coupling", "program": "dft", "known_error": "In our tests on 54 crystals with direct gaps over 1.2 eV, it missed the refractive index measured below the gap by 3% on average, while Abbe numbers were about a quarter too high, and absorption near the edge was often only half the measured."}, "notes": ["The onsets share the error of HSE06's gap. In our tests on ten halides of Tl or Pb, HSE06 without spin–orbit coupling missed the measured gap by 0.3 eV on average, either way.", "In our tests on five halides of Tl or Pb, HSE06's gap with the coupling was 0.4 to 1.0 eV narrower than the measured one.", "The remaining notes are on the crystal's structure and ground state.", "The gap of a halide in r²SCAN+rVV10 is typically 25 to 35% too narrow, by our tests.", "With spin–orbit coupling a gap in r²SCAN+rVV10 is usually too narrow, so it needn't be nearer the real one than the gap without."], "caution": "Some of these results are doubtful; see the notes after them.", "values": {"refractive_index_at_long_wavelengths": 1.83, "electronic_permittivity": 3.35, "refractive_index_at_589_nm": 1.87, "refractive_index_at_589_nm_by_polarisation": {"across c": 1.88, "along c": 1.86}, "birefringence_at_long_wavelengths": 0.017, "birefringence_at_589_nm": 0.017, "abbe_number": 27, "onset_of_direct_absorption_at_1_per_μm_eV": 5.2, "onset_above_band_gap_eV": 0.27, "onset_of_direct_absorption_at_10_per_μm_eV": 5.36, "direct_absorption_at_589_nm_per_μm": 0, "efficiency_of_an_ideal_solar_cell_0.5_μm_thick_by_direct_absorption_percent": 0.0}, "structure": {"cell": {"a": 6.906, "c": 12.255}, "sites": [["Na", "2c", "1/3", "2/3", 0.25], ["Pb", "2b", 0, 0, 0], ["Y", "2d", "2/3", "1/3", 0.25], ["Cl", "12i", 0.0121, 0.3576, 0.6283]], "relaxed_in": "r²SCAN+rVV10", "starting_structure": "a calculated one from the Alexandria database"}, "ground_state": {"method": "r²SCAN+rVV10", "program": "dft", "energy_above_hull_meV_per_atom": 26, "magnetic_order": "none"}, "notes_on_the_results": {"notes": ["Every transition is moved up by 0.61 eV, which makes the least direct gap 5.18 eV, as in HSE06. The band gap in HSE06 is 4.93 eV, and without phonons nothing is absorbed between the two.", "The transition across r²SCAN+rVV10's least direct gap, at Γ, is allowed: its Kane energy 2|p|²/m is 3.42 eV, as a mean over polarisations (3.7 across c and 3.0 along c). That is summed over the 3 transitions within about 0.03 eV of the lowest.", "The polarisations' onsets lie close together: their spread, from where one reaches 1 per μm to where all do, is 0.01 eV.", "Up to 12 eV, the mean ε₂, smoothed by 0.1 eV, has peaks of 3.8 at 5.6 eV, 5.5 at 6.7 eV and 2.4 at 8.7 eV.", "Spin–orbit coupling, which is left out, narrows the least direct gap by 0.94 eV, and may move the onsets by as much."]}, "run_times": {"this_property": ["HSE06 single point with band energies (18 atoms, 12 k-points, bands at 4 k-points): 39 s on 16 vCPUs (Intel Xeon).", "r²SCAN+rVV10 single point with independent-particle optics (18 atoms, 48 k-points, 176 bands, k·p interpolation between the k-points): 2.8 min on 4 vCPUs (Intel Xeon).", "r²SCAN+rVV10 single point with independent-particle optics (18 atoms, 48 k-points, 1 k-point for the optics, 60 empty bands): 54 s on 4 vCPUs (Intel Xeon).", "Together these used 25 vCPU-minutes."]}}